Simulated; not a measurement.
{"formula": "LaZn2", "space_group": "Fd-3m", "property": "optical response and colour of a metal", "method": {"name": "r²SCAN", "program": "dft", "known_error": "In our tests on 21 metals, its reflectance near 633 nm missed the measured one by 4 percentage points in the median, but by 19 to 28 in copper, TiN and AuAl₂, and in an earlier test by 38 in VN."}, "notes": ["The spectrum is that of independent particles, without local fields or spin–orbit coupling. The free electrons' damping isn't calculated, but taken as 0.1 eV. The transitions between bands are smeared by 0.1 eV, and their lifetimes, which would smooth peaks and dips, are left out.", "A reflectance is a flat surface's at normal incidence, and the colour is that of its mirror reflection in daylight. They and ε are means over polarisations. The film is free-standing and has that mean ε, and the sunlight is AM1.5G. The sphere is far smaller than the wavelength, and a value for a range is a mean over photon energy. The dip is the lowest clear local minimum from 390 to 750 nm, and its place is only rough.", "r²SCAN misplaces the f levels of La, so the transitions from or to them are unreliable.", "The lowest plasmon is taken as the first energy at which ε₁ rises through zero with an ε₂ under 2, or under 5 if that zero is sharp. The strongest peak of energy loss can lie far higher. Over 8 eV ε₁ often grazes zero, so the plasmon can be many eV wide, and another zero could have counted. Its energy hasn't been tested against measurement."], "caution": "The crystal's structure or ground state is in some doubt; see the notes after the results.", "structure": {"origin_choice": 2, "cell": {"a": 7.941}, "sites": [["La", "8a", 0.125, 0.125, 0.125], ["Zn", "16d", 0.5, 0.5, 0.5]], "relaxed_in": "r²SCAN", "starting_structure": "a calculated one from the Alexandria database"}, "values": {"unscreened_plasma_energy_of_free_electrons_eV": 4.37, "lowest_plasmon_eV": 11.65, "interband_onset_eV": null, "reflectance_percent": {"450 nm": 68, "550 nm": 68, "633 nm": 69, "650 nm": 67}, "permittivity_at_633_nm": {"ε1": -13, "ε2": 29}, "dip_in_reflectance": {"wavelength_nm": 700, "reflectance_percent": 63}, "interband_ε2": {"0.5 eV": 41, "0.75 eV": 52, "1 eV": 109, "1.25 eV": 42, "1.5 eV": 28, "2 eV": 27, "3 eV": 8.7, "5 eV": 7.5}, "plasmonic_quality_−ε1/ε2_at_633_nm": 0.45, "colour_CIELAB": {"L*": 86, "a*": 2, "b*": 1, "C*": 2}, "sunlight_absorbed_by_an_opaque_piece_percent": 31, "daylight_through_a_10_nm_film_percent": 20, "absorption_of_a_small_sphere_in_water_um2_per_um3": {"400 to 700 nm": 15, "700 to 1350 nm": 3.5}, "mean_interband_ε2_from_800_to_2500_nm": 56}, "ground_state": {"method": "r²SCAN", "program": "dft", "energy_above_hull_meV_per_atom": 46, "magnetic_order": "none"}, "notes_on_the_results": {"notes": ["The mean ε₁ first rises through zero at 0.55 eV, but with an ε₂ of 53 that is too damped to count as a plasmon. The lowest zero that is sharp, or has little loss, is the plasmon at 11.65 eV.", "Up to 8 eV, the mean ε₂ of the transitions between bands has local peaks of 109 at 1.0 eV and 12 at 5.4 eV. It is already over 1 at 0.3 eV, the lowest energy that is looked at, so no onset is given. A clear window, in which it stays under 1 just above the plasmon, is looked for only where the plasmon lies under 5 eV.", "Between 0.5 and 5 eV, a small sphere of it in water absorbs with its most prominent peak at 3.94 eV, where its cross-section for each volume is 73 μm² per μm³ and ε is −2.8 + 5.7i. The sphere's plasmon needs ε₁ near −3.5 and a small ε₂.", "The remaining notes are on the crystal's structure and ground state.", "The crystal lies 46 meV per atom above another structure of this formula, one from the Materials Project in space group Imma."]}, "run_times": {"this_property": ["r²SCAN single point with independent-particle optics (6 atoms, 8×8×8 k-mesh, 99 bands, k·p interpolation between the k-points): 29 s on 4 vCPUs (Intel Xeon)."]}}